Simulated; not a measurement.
{"formula": "Co4Nb2O9", "space_group": "P-3c1", "property": "a calculation that gave no result", "of": "the electronic and static permittivities, Born charges and optical vibrations at Γ", "method": {"name": "the dielectric response, starting from the crystal as relaxed in r²SCANh", "program": "our DFT code", "in_general": "Perturbation theory gives the electronic permittivity and, except in most magnets, the Born charges. Where it can't take the ground state's functional, another stands in. Harmonic vibrations give the ions' part. Against measurements, r²SCAN's electronic permittivity was typically 5% off (HSE06's 2%), at worst 31% high or 66% low, and the top frequency 3%. Across 120 crystals, r²SCAN's static permittivity was typically 4% off below 20, and 21% above. Our DFT code gives the electrons' response and force constants. A repeat uses VASP. Our own scripts take slopes where runs give only forces or Berry phases, impose symmetry and sum rules, find the modes, and apply Gonze and Lee's formulas."}, "notes": ["Its times may leave out other runs that it had begun."], "structure": {"cell": {"a": 5.152, "c": 14.055}, "sites": [["Co", "4d", "1/3", "2/3", 0.0153], ["Co", "4d", "1/3", "2/3", 0.3059], ["Nb", "4c", 0, 0, 0.1415], ["O", "6f", 0.2887, 0, 0.25], ["O", "12g", 0.0226, 0.3426, 0.916]], "relaxed_in": "r²SCANh", "starting_structure": "a measured one from the Crystallography Open Database"}, "notes_on_the_results": {"notes": ["The electrons did not reach self-consistency."]}, "run_times": {"this_calculation": ["Our DFT code, r²SCAN relaxation (30 atoms, 72 k-points, spin-polarised, 6 steps): 15 s on 16 vCPUs (AMD EPYC).", "Our DFT code, r²SCAN single point, 2 runs (30 atoms, spin-polarised): 14 s (144 k-points) and 37 s (256 k-points) on 16 vCPUs.", "Our DFT code, r²SCAN single point with band energies, 2 runs (30 atoms, 144 k-points, spin-polarised): 15 s (bands at 8 k-points) and 26 s (bands at 79 k-points) on 16 vCPUs (AMD EPYC).", "Our DFT code, r²SCAN single point with Berry-phase polarisation, 7 runs (30 atoms, 192 k-points, spin-polarised): 3.0 to 15 min each on 16 vCPUs, summing to 65 min.", "Our DFT code, r²SCAN single point with Berry-phase polarisation, with its SCF unconverged, 7 runs (30 atoms, 192 k-points, spin-polarised): 7.0 to 12 min each on 16 vCPUs (AMD EPYC), summing to 66 min.", "Together these used 36 vCPU-hours."]}}